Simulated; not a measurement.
{"series": "A free film of polar orthorhombic (Pca2₁) ZrO2 with (111) faces, 5 layers of cations thick, at its crystal's own lattice, with 1 × (H2O taken up) on each face of the cell", "what_changes": "what cancels the polarisation's bound charge", "about": "These values are gathered from the members' own records, and the series may have further members that aren't given here. A pair of members is compared in the methods that have both. The methods disagree on it if two put it in opposite orders, each by more than any stated margin, and it's otherwise too close to tell if one is within that margin. Signs are counted likewise. A percentage is null where the mean size is within the margin. Agreement between methods doesn't show that they're right.", "quantities": [{"quantity": "the film's energy over the compound's usual crystal, against free H2O at 0 K, in meV per cation", "methods_and_checks": [{"for": ["nothing"], "about": "Single points, in VASP unless another code is named, on r²SCAN+rVV10 structures that the learned potential PET-MAD searched, at 0 K with static nuclei. One-shot HSE06 is HSE06's energy and levels on r²SCAN+rVV10's orbitals, without self-consistency. r²SCAN+rVV10's adsorption energies of water, with no vibrations, against 10 heats measured on oxides' powders: 39% off on average (our mark is 25%), and 10 are too large in size; the changes between them are 59% off (mark 50%), and 26 of 33 go the right way. This missed our marks. r²SCAN+rVV10's adsorption energies of water and ammonia, with no vibrations, against 6 from thermal desorption off single faces of TiO2 and MgO: 24% off on average (our mark is 25%), and 5 are too large in size; the changes between them are 40% off (mark 50%), and 6 of 6 go the right way. This met our marks. r²SCAN+rVV10's surface energies with water, against 7 measured on powders: 62% off on average (our mark is 25%), and 0 are too large in size; the changes between them are 92% off (mark 50%), and 13 of 17 go the right way. This missed our marks. A search with twice the effort, from another seed, found a lower form, by over 0.02 J/m², in 3 of 34 films with an ending or moved ions that keep their phase. The largest gain was 0.09 J/m², or 8% of their mean surface energy. The records give the forms so found, but a film with no such start may have missed as much."}, {"for": ["1 × (H⁺ taken off on the polarisation's positive face and H⁺ added on its negative one)"], "about": "Single points, in VASP unless another code is named, on r²SCAN+rVV10 structures that the learned potential PET-MAD searched, at 0 K with static nuclei. One-shot HSE06 is HSE06's energy and levels on r²SCAN+rVV10's orbitals, without self-consistency. It hasn't been checked against measurements. A search with twice the effort, from another seed, found a lower form, by over 0.02 J/m², in 3 of 34 films with an ending or moved ions that keep their phase. The largest gain was 0.09 J/m², or 8% of their mean surface energy. The records give the forms so found, but a film with no such start may have missed as much."}], "members": [{"member": "nothing", "note": "A film that we count as having left this phase is 0.04 J/m² lower in r²SCAN+rVV10. Its faces have over 11 μC/cm² of uncancelled charge.", "r²SCAN+rVV10": 321.6, "r²SCAN": 281.8, "PBEsol": 268.6, "LDA": 282.2, "one-shot HSE06": 276.3}, {"member": "1 × (H⁺ taken off on the polarisation's positive face and H⁺ added on its negative one)", "r²SCAN+rVV10": 298.4, "r²SCAN": 262.6, "PBEsol": 254.6, "LDA": 269.4, "one-shot HSE06": 268.7}], "agreement": {"margin": 3.0, "all methods": {"on_each_member's_sign": {"agree": 2, "disagree": 0}, "on_each_pair's_order": {"agree": 1, "disagree": 0}}, "r²SCAN against r²SCAN+rVV10": {"on_each_member's_sign": {"agree": 2, "disagree": 0}, "on_each_pair's_order": {"agree": 1, "disagree": 0}, "mean_difference": -37.8, "mean_absolute_difference_as_percent_of_the_mean_size": 12.2, "mean_absolute_difference_in_changes_between_members_as_percent_of_their_mean_size": 17.2}, "PBEsol against r²SCAN+rVV10": {"on_each_member's_sign": {"agree": 2, "disagree": 0}, "on_each_pair's_order": {"agree": 1, "disagree": 0}, "mean_difference": -48.4, "mean_absolute_difference_as_percent_of_the_mean_size": 15.6, "mean_absolute_difference_in_changes_between_members_as_percent_of_their_mean_size": 39.7}, "LDA against r²SCAN+rVV10": {"on_each_member's_sign": {"agree": 2, "disagree": 0}, "on_each_pair's_order": {"agree": 1, "disagree": 0}, "mean_difference": -34.2, "mean_absolute_difference_as_percent_of_the_mean_size": 11.0, "mean_absolute_difference_in_changes_between_members_as_percent_of_their_mean_size": 44.8}, "one-shot HSE06 against r²SCAN+rVV10": {"on_each_member's_sign": {"agree": 2, "disagree": 0}, "on_each_pair's_order": {"agree": 1, "disagree": 0}, "mean_difference": -37.5, "mean_absolute_difference_as_percent_of_the_mean_size": 12.1, "mean_absolute_difference_in_changes_between_members_as_percent_of_their_mean_size": 67.2}}}, {"quantity": "the film's gap, in eV", "methods_and_checks": ["Single points, in VASP unless another code is named, on r²SCAN+rVV10 structures that the learned potential PET-MAD searched, at 0 K with static nuclei. One-shot HSE06 is HSE06's energy and levels on r²SCAN+rVV10's orbitals, without self-consistency. The crystals' ionisation energies in HSE06, one-shot or self-consistent, against 9 from photoemission on oxides and GaN: 7% off on average (our mark is 10%), and 3 are too large in size; the changes between them are 71% off (mark 50%), and 24 of 27 go the right way. This missed our marks. A search with twice the effort, from another seed, found a lower form, by over 0.02 J/m², in 3 of 34 films with an ending or moved ions that keep their phase. The largest gain was 0.09 J/m², or 8% of their mean surface energy. The records give the forms so found, but a film with no such start may have missed as much. With hydrogen on the faces, the levels depend on which of several nearly tied arrangements is lowest. In 33 of our first 94 watered films with several forms, those within 0.1 eV of each other differed by over 0.5 eV in the vacuum's step, and by up to 1.9 eV, or 30% of an ionisation energy. One-shot gaps are wider than self-consistent ones by 10% in TiO2, 32% in CeO2, and within 5% of them in our other compounds that had both."], "members": [{"member": "nothing", "note": "A film that we count as having left this phase is 0.04 J/m² lower in r²SCAN+rVV10. Its faces have over 11 μC/cm² of uncancelled charge.", "r²SCAN+rVV10": 3.33, "one-shot HSE06": 4.55}, {"member": "1 × (H⁺ taken off on the polarisation's positive face and H⁺ added on its negative one)", "r²SCAN+rVV10": 4.09, "one-shot HSE06": 5.31}], "agreement": {"margin": 0.05, "one-shot HSE06 against r²SCAN+rVV10": {"on_each_member's_sign": {"agree": 2, "disagree": 0}, "on_each_pair's_order": {"agree": 1, "disagree": 0}, "mean_difference": 1.22, "mean_absolute_difference_as_percent_of_the_mean_size": 32.9, "mean_absolute_difference_in_changes_between_members_as_percent_of_their_mean_size": 0.0}}}, {"quantity": "the vacuum's level beside the polarisation's negative face, over that beside its positive one, in eV", "methods_and_checks": ["Single points, in VASP unless another code is named, on r²SCAN+rVV10 structures that the learned potential PET-MAD searched, at 0 K with static nuclei. One-shot HSE06 is HSE06's energy and levels on r²SCAN+rVV10's orbitals, without self-consistency. It hasn't been checked against measurements. A search with twice the effort, from another seed, found a lower form, by over 0.02 J/m², in 3 of 34 films with an ending or moved ions that keep their phase. The largest gain was 0.09 J/m², or 8% of their mean surface energy. The records give the forms so found, but a film with no such start may have missed as much. With hydrogen on the faces, the levels depend on which of several nearly tied arrangements is lowest. In 33 of our first 94 watered films with several forms, those within 0.1 eV of each other differed by over 0.5 eV in the vacuum's step, and by up to 1.9 eV, or 30% of an ionisation energy."], "members": [{"member": "nothing", "note": "A film that we count as having left this phase is 0.04 J/m² lower in r²SCAN+rVV10. Its faces have over 11 μC/cm² of uncancelled charge.", "r²SCAN+rVV10": 1.55, "r²SCAN": 1.55, "PBEsol": 1.42, "LDA": 1.44}, {"member": "1 × (H⁺ taken off on the polarisation's positive face and H⁺ added on its negative one)", "r²SCAN+rVV10": -0.02, "r²SCAN": -0.01, "PBEsol": -0.04, "LDA": -0.06}], "agreement": {"margin": 0.05, "all methods": {"on_each_member's_sign": {"agree": 1, "disagree": 0, "too_close_to_tell": 1}, "on_each_pair's_order": {"agree": 1, "disagree": 0}}, "r²SCAN against r²SCAN+rVV10": {"on_each_member's_sign": {"agree": 1, "disagree": 0, "too_close_to_tell": 1}, "on_each_pair's_order": {"agree": 1, "disagree": 0}, "mean_difference": 0.005, "mean_absolute_difference_as_percent_of_the_mean_size": 0.6, "mean_absolute_difference_in_changes_between_members_as_percent_of_their_mean_size": 0.6}, "PBEsol against r²SCAN+rVV10": {"on_each_member's_sign": {"agree": 1, "disagree": 0, "too_close_to_tell": 1}, "on_each_pair's_order": {"agree": 1, "disagree": 0}, "mean_difference": -0.075, "mean_absolute_difference_as_percent_of_the_mean_size": 9.6, "mean_absolute_difference_in_changes_between_members_as_percent_of_their_mean_size": 7.0}, "LDA against r²SCAN+rVV10": {"on_each_member's_sign": {"agree": 1, "disagree": 0, "too_close_to_tell": 1}, "on_each_pair's_order": {"agree": 1, "disagree": 0}, "mean_difference": -0.075, "mean_absolute_difference_as_percent_of_the_mean_size": 9.6, "mean_absolute_difference_in_changes_between_members_as_percent_of_their_mean_size": 4.5}}}, {"quantity": "the polar shift in the film's middle, as a percentage of the crystal's", "methods_and_checks": ["Single points, in VASP unless another code is named, on r²SCAN+rVV10 structures that the learned potential PET-MAD searched, at 0 K with static nuclei. One-shot HSE06 is HSE06's energy and levels on r²SCAN+rVV10's orbitals, without self-consistency. It hasn't been checked against measurements. A search with twice the effort, from another seed, found a lower form, by over 0.02 J/m², in 3 of 34 films with an ending or moved ions that keep their phase. The largest gain was 0.09 J/m², or 8% of their mean surface energy. The records give the forms so found, but a film with no such start may have missed as much. With hydrogen on the faces, the levels depend on which of several nearly tied arrangements is lowest. In 33 of our first 94 watered films with several forms, those within 0.1 eV of each other differed by over 0.5 eV in the vacuum's step, and by up to 1.9 eV, or 30% of an ionisation energy."], "members": [{"member": "nothing", "note": "A film that we count as having left this phase is 0.04 J/m² lower in r²SCAN+rVV10. Its faces have over 11 μC/cm² of uncancelled charge.", "r²SCAN+rVV10": 65.0}, {"member": "1 × (H⁺ taken off on the polarisation's positive face and H⁺ added on its negative one)", "r²SCAN+rVV10": 104.0}]}]}